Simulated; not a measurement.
{"formula": "Mg2SnO4", "space_group": "Imma", "property": "point defect", "of": {"defect": "Al on Mg's site", "site": ["Mg", "4c", 0.25, 0.25, 0.25]}, "method": {"name": "r²SCAN supercell at one k-point, searched from several starting structures in PBEsol, corrected for its size, and set against HSE06's band edges", "program": "VASP 6.6.1, with our DFT code for the band edges and the permittivity, and pydefect 0.10.1 for the correction"}, "notes": ["Charges from +1 to −1 were calculated, in a supercell of 84 atoms whose images lie 10.5 Å apart. There, at one mean-value k-point, away from Γ, VASP relaxed twelve defect structures with PBEsol, and then, with r²SCAN, the best at each charge that the defect held. A relaxation stops, often at its first step in the second functional, once it is predicted to gain under 4 meV more in the first or 8 meV in the second, and that gain is counted. One that runs out of steps may have up to 50 meV left. The size correction (after Kumagai and Oba) uses a static permittivity of 7.5 to 8.8 by axis. Of two sites it is on the one that is lowest at a charge of +1, by 0.38 eV in PBEsol. Its other charges were started only there, and on another site its levels may differ.", "The remaining notes are on the crystal's structure and ground state.", "The gap in r²SCAN is typically 20 to 30% too narrow, by our tests."], "caution": "Some of these results are doubtful; see the notes after them.", "structure": {"cell": {"a": 6.046, "b": 6.216, "c": 8.596}, "sites": [["Mg", "4c", 0.25, 0.25, 0.25], ["Mg", "4e", 0, 0.25, 0.6371], ["Sn", "4a", 0, 0, 0], ["O", "8h", 0, 0.0181, 0.2357], ["O", "8i", 0.2334, 0.25, 0.0037]], "relaxed_in": "r²SCAN", "starting_structure": "a calculated one from the Materials Project"}, "values": {"host_band_gap_eV": 4.48, "stable_charges": [1, 0], "transition_levels": [{"charges": "+1/0", "above_valence_band_eV": 4.41, "below_conduction_band_eV": 0.07, "kind": "shallow donor"}], "formation_energy_with_fermi_level_at_valence_band_top_eV": {"+1": -2.88, "0": 1.53}, "formation_energy_with_fermi_level_in_mid_gap_eV": -0.64, "growth_for_these_energies": {"favours_the_defect": "most", "chemical_potentials_from_elements_at_0_K_eV": {"Al": -4.21, "Mg": -3.15}, "in_equilibrium_with": ["elemental Sn", "solid SnO₂ from the Materials Project", "solid MgAl₂O₄ from the Materials Project"]}}, "ground_state": {"method": "r²SCAN", "program": "our DFT code", "energy_above_hull_meV_per_atom": 10, "magnetic_order": "none"}, "notes_on_the_results": {"notes": ["Aligned by the mean electrostatic potential, HSE06's valence-band top lies 0.81 eV below r²SCAN's, and its conduction-band bottom 0.20 eV above r²SCAN's, whose gap is 3.47 eV with the supercell's settings. These values leave out spin–orbit coupling, which hardly changes the ground state's gap. Unless it is said below, a deep level stays put while those edges move, so its depth changes by that edge's shift.", "The level (+1/0) is shallow: no deeper state of its electron was found by a search that began in PBEsol, and a hydrogen-like model with a calculated band mass of 0.33 free-electron masses binds it by roughly 0.069 eV.", "At a charge of +1, it has 6 O at 1.95 to 1.99 Å, where Mg had 6 O at 2.09 to 2.12 Å.", "At a charge of −1 the extra electrons spread widely from each of the search's usual starting structures that settled in PBEsol, whose conduction band lies too low. So four distorted starting structures were relaxed again at a k-point where that band lies 0.92 eV higher. The lowest structure that kept those electrons localised was relaxed in r²SCAN at the usual k-point, and kept them there too.", "With the Fermi level at the valence-band top, the formation energy is 7.18 eV at a charge of −1. By these runs that charge is never stable, and in a larger cell the defect may not keep it.", "O₂ is taken as no richer than at 1000 K and 1 bar, and all else is at 0 K. With the Fermi level less than 2.88 eV above the valence-band top its energy is below zero, so it would form until it had pushed the Fermi level back.", "Only the nearest neighbours are listed, so longer bonds may be left out. HSE06 often makes so wide a gap too narrow, by a few tenths of an eV or, in the widest, by over 2 eV, so levels may lie further from one edge or both than is given, and one just inside the true gap may be missed. The edges' error also passes into the formation energies of charged states, and of those with a shallow or localised carrier.", "The remaining notes are on the crystal's structure and ground state.", "The crystal lies 10 meV per atom above another structure of this formula, one from Alexandria in space group P4_122."], "on_the_method": {"known_error": "Twenty donors' levels were 0.15 eV from measured ones on average, but the seven deeper than 0.1 eV were 0.4 off and the worst 1.4; formation energies were 0.5 eV off for Schottky and Frenkel pairs, nearly all in halides, and a like calculation of neutral oxygen vacancies was 0.8 eV off."}}, "run_times": {"this_property": ["Our DFT code, r²SCAN single point (14 atoms, 4×4×4 k-mesh): 9 s on 4 vCPUs (AMD EPYC).", "Our DFT code, HSE06 single point with band energies (14 atoms, 3×3×3 k-mesh, bands at 1 k-point): 14 s on 16 vCPUs (AMD EPYC).", "Our DFT code, r²SCAN single point with band energies (14 atoms, 5×5×5 k-mesh, bands at 4 k-points): 11 s on 4 vCPUs (AMD EPYC).", "Our DFT code, r²SCAN DFPT Γ-point phonons, permittivity and Born charges with their ground state (14 atoms, 4×4×4 k-mesh, further k-points of its own for the field's response): 23 s on 16 vCPUs (AMD EPYC).", "pydefect, finite-size charge corrections, 15 runs: 2 to 4 s each on 4 vCPUs (AMD EPYC), summing to 53 s.", "Its runs, timed or not, include those on the perfect crystal, and any on an element, but not those behind its hull of competing phases."]}}